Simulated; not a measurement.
{"material": "P4/nmm LaOBr(001) on Im-3m Fe(100)", "what": "A dielectric film's permittivity, and the inverse capacitance of its ideal interface, calculated in r²SCAN+rVV10", "check_against_measurements": "The interface capacitance from this method failed its check against measurements, so it is only an ideal, abrupt interface's and shouldn't be taken for a real device's. On six measured capacitors it did worse than guessing, being about 60 m²/F too low for two of amorphous Al₂O₃, for which sapphire stood in, and from 7 too low to 9 too high for the others. The permittivities were far better than guessing, but also missed the bars that were set beforehand: the static one through a few crystals with soft modes, and the electronic one narrowly.", "cell": {"method": "Both lattices are from r²SCAN+rVV10 in VASP, and the electrode is strained to fit the film. This is the pair's smallest fit, whose faces needn't be those that would grow. The learned potential PET-MAD, with D3's dispersion, relaxed 32 placings and chose the endings and how the two lie. The potential has no spin, so it held the electrode rigid, with stand-ins for any Fe or Co. r²SCAN+rVV10 in our DFT code then relaxed the stack to 0.01 eV/Å, within any symmetry that it nearly had, and with the electrode's last 3 Å held where that potential left it. In DFT the electrode started as a ferromagnet. It wasn't searched for unstable modes, and nothing tests whether the two would react.", "film": {"bulk_lattice_lengths_A": [4.143, 4.143, 7.401], "atoms": 30, "thickness_between_outer_atoms_A": 35.2, "plane_at_the_interface_before_relaxing": "1 Br"}, "electrode": {"bulk_lattice_lengths_A": [2.855, 2.855, 2.855], "atoms": 14, "thickness_between_outer_atoms_A": 8.2, "plane_at_the_interface_before_relaxing": "2 Fe", "strain_in_the_plane": "+2.6% and +2.6%"}, "shortest_distance_across": "3.10 Å, from the electrode's Fe to the film's Br"}, "with_frozen_ions": {"method": "r²SCAN+rVV10, with electrons and then holes drawn in by a charged sheet over the film. The ions are frozen.", "program": "our DFT code", "no_value": "The gate changed the filling of the film's own levels by more than our limit, which is 2% of the added carriers, with both electrons and holes. That says nothing of a real stack's leakage, since this functional's gaps are too narrow and the levels may belong to the film's cut faces."}, "bulk_crystal": {"method": "The dielectric response of the film's bulk crystal in r²SCAN+rVV10, along the film's normal, at 0 K and in a fixed cell", "program": "our DFT code", "known_error": "Against measurements, the electronic value was 5% too high on average (41 crystals). The static one was a median of 5% off (43), but up to 60% too high where a mode is soft, and over three times too high in rutile.", "pressure_at_this_lattice_GPa": 0.1, "static_permittivity": 11.1, "electronic_permittivity": 4.27}, "structure": {"about": "As relaxed above. The first 30 atoms are the film's.", "cell_in_the_plane_A": [[4.143, 0.0], [0.0, 4.143]], "symbols": "Br La O O La Br Br La O O La Br Br La O O La Br Br La O O La Br Br La O O La Br Fe Fe Fe Fe Fe Fe Fe Fe Fe Fe Fe Fe Fe Fe", "positions_A": "2.07 0.00 52.13; 0.00 2.07 50.55; 0.00 0.00 49.36; 2.07 2.07 49.36; 2.07 0.00 48.16; 0.00 2.07 46.67; 2.07 0.00 44.62; 0.00 2.07 43.13; 0.00 0.00 41.94; 2.07 2.07 41.94; 2.07 0.00 40.74; 0.00 2.07 39.25; 2.07 0.00 37.20; 0.00 2.07 35.71; 0.00 0.00 34.52; 2.07 2.07 34.52; 2.07 0.00 33.32; 0.00 2.07 31.83; 2.07 0.00 29.79; 0.00 2.07 28.29; 0.00 0.00 27.10; 2.07 2.07 27.10; 2.07 0.00 25.90; 0.00 2.07 24.41; 2.07 0.00 22.37; 0.00 2.07 20.88; 0.00 4.14 19.68; 2.07 2.07 19.68; 2.07 4.14 18.49; 0.00 2.07 16.96; 3.11 1.04 6.00; 3.11 3.11 7.39; 3.11 1.04 8.77; 3.11 3.11 10.16; 3.11 1.04 11.54; 3.11 3.11 12.95; 3.11 1.04 14.23; 1.04 3.11 6.00; 1.04 1.04 7.39; 1.04 3.11 8.77; 1.04 1.04 10.16; 1.04 3.11 11.54; 1.04 1.03 12.95; 1.03 3.11 14.23"}, "run_times": ["structure search with the learned potential PET-MAD and D3 (44 atoms): 80 s on 16 vCPUs (AMD EPYC).", "r²SCAN+rVV10 relaxation of the stack in our DFT code (44 atoms): 428 s on 16 vCPUs (AMD EPYC).", "r²SCAN+rVV10 gating of the stack with frozen ions in our DFT code, 2 runs (44 atoms): 307 to 322 s each on 16 vCPUs (AMD EPYC).", "r²SCAN+rVV10 dielectric response of the bulk crystal in our DFT code (6 atoms): 66 s on 16 vCPUs (Intel Xeon)."]}